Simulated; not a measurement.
{"formula": "Bi3Se2S2", "space_group": "C2/m", "property": "orbital make-up of the electronic states", "method": {"name": "r²SCAN+rVV10, with Löwdin's projections of the states", "program": "our DFT code", "known_error": "In our tests on 61 crystals, our DFT code and VASP agreed within 0.05 eV on a centre and 1 point on a share nine times in ten, but another choice of orbitals often changes a share by 10 to 60% of itself, and typically moves a centre by 0.1 eV, or by 0.3 for an early metal's d and 0.7 for a metal's p."}, "notes": ["Our DFT code projects the states on free atoms' orbitals, made orthogonal by Löwdin's method, and our own script averages over energy, so counts and shares are approximate.", "A shell's centre is the mean energy of the middle 80% of its filled states, over all its element's atoms, and its marks are the means around their 10% and 90% points. Its count includes its share of the bonds, so a formally empty shell has one too.", "Energies are from the Fermi level, and states are counted down to −17 eV. A shell may have gaps between its marks, so its centre is a mean and needn't be a level. Weight in a distant band can pull a mark far out, and the centre too.", "Densities of states are of both spins, and are converged to about 5%, except beside narrow peaks and in dips. Those at the Fermi level are averaged over about 0.1 eV, so beside a steep edge they take in its tail.", "The rest of the states lies in shells that aren't named, such as most elements' outer s, or in no orbital, as between the atoms.", "These states are calculated without spin–orbit coupling, which would split Bi 6p and Se 4p."], "values": {"filled_shells": {"Bi 6s": {"electrons_per_atom": 2.0, "centre_eV": -11.45, "lower_mark_eV": -14.8, "upper_mark_eV": -5.0}, "Bi 6p": {"electrons_per_atom": 2.3, "centre_eV": null, "lower_mark_eV": null, "upper_mark_eV": -1.5}, "Se 4p": {"electrons_per_atom": 4.6, "centre_eV": -3.51, "lower_mark_eV": -6.3, "upper_mark_eV": -2.0}, "S 3p": {"electrons_per_atom": 4.6, "centre_eV": -3.86, "lower_mark_eV": -6.6, "upper_mark_eV": -2.2}}, "states_at_the_fermi_level_per_eV_per_atom": 0.39, "mean_states_per_eV_per_atom_in_ranges_from_the_fermi_level": {"−1.5 to 0 eV": 0.11, "−0.3 to 0 eV": 0.25, "0 to 0.3 eV": 0.47, "0 to 1.5 eV": 0.51}, "shares_at_the_fermi_level_percent": {"Bi 6p": 73, "Se 4p": 7, "S 3p": 7, "Bi 6s": 1, "the rest": 12}, "states_at_the_fermi_level_per_eV_per_atom_of_its_element": {"Bi 6s": 0.006, "Bi 6p": 0.66, "Se 4p": 0.097, "S 3p": 0.091}}, "structure": {"cell": {"a": 15.327, "b": 4.404, "c": 6.86, "beta": 117.63}, "sites": [["Bi", "2a", 0, 0, 0], ["Bi", "4i", 0.2707, 0, 0.2858], ["Se", "4i", 0.3721, 0, 0.0118], ["S", "4i", 0.1331, 0, 0.4567]], "relaxed_in": "r²SCAN+rVV10", "starting_structure": "a calculated one from the Alexandria database"}, "ground_state": {"method": "r²SCAN+rVV10", "program": "our DFT code", "energy_above_hull_meV_per_atom": 134, "magnetic_order": "none"}, "notes_on_the_results": {"notes": ["Part of Bi 6p lies far down, among the s bands, which pull its lower mark down to −12.1 eV, and can pull its centre too, which comes out at −5.07 eV, so neither is given as a value.", "Within 1.5 eV of the Fermi level the density of states, per eV and atom and averaged over about 0.1 eV, is highest (0.73) at the upper end of that range. Within 1.5 eV of the Fermi level it is lowest (0.007) at −1.15 eV."]}, "run_times": {"this_property": ["Our DFT code, r²SCAN+rVV10 single point with density of states (7 atoms, 486 k-points, 2,816-point k-mesh for the density of states): 41 s on 16 vCPUs (AMD EPYC)."]}}